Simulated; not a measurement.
{"subject": "A step of wet etching: the Ge–Si bond of GeH(OH)₂–SiH₃, attacked in water by HF₂⁻, with 3 further water molecules", "context": "The cluster is a free molecule that stands for one site of SiGe, with no lattice to hold it. The etchant is met in buffered and dilute HF. Clusters and etchants are crossed systematically, so this needn't be a workable etch, and one step's rate isn't a film's etch rate.", "cluster_smiles": "[OH][GeH:1]([OH])[SiH3:2]", "etchant_smiles": "[F-:3].F", "numbered_atoms": "1 is the centre, 2 leaves it, and 3 or an atom like it attacks. Protons on N, O, S and halogens are free to move, so the names are of the starting forms.", "total_charge": -1, "method": {"search": "A learned potential (OrbMol-v2), with a correction for the solvent that we fitted to DFT, searched at random for the complexes, intermediates and saddles, with protons passing directly or by way of the other molecules. It kept only paths on which the named etchant breaks the named bond, though a water may bind the centre too, and which leave the cluster's other bonds whole. So an attack by another of the molecules, on another bond or on a capping group may be faster. Most of that search ran on a quicker network that we taught to copy the potential, which then refined the lowest. All structures are closed shells, so no path by way of radicals, or of the solid's own electrons and holes, was searched.", "structures_and_vibrations": "B3LYP-D4 in PySCF, in a C-PCM continuum of water with SMD's radii (but at least 2 Å for metals), then converged the lowest candidates, followed each saddle downhill to both its ends by relaxations in short steps, and gave the vibrations, by differences of its forces. Its basis is def2-SVP on H to F, and def2-TZVP on heavier atoms without the main groups' f functions, with diffuse functions on N, chalcogens and halogens. Every structure, vibration and energy here is from DFT or beyond. ", "energies": "Final energies are single points by PySCF, in the def2-TZVPD basis with density fitting, in SMD's continuum of water at 25 °C, with SMD18's radii for Br and I and at least 2 Å for each metal. Elements past Kr have def2's scalar-relativistic core potentials, and there is no other relativity, no spin–orbit coupling and no counterpoise correction. The second continuum is C-PCM, with 1.2 times the van der Waals radii (1.32 Å for H, and at least 2.4 Å for metals) and no surface tensions. The values in a vacuum are on the same structures. There most ions with two or more negative charges don't bind their last electrons, which only the basis holds in. CCSD(T) is a composite estimate of its basis limit in a vacuum, with ωB97M-V's solvation energy added: Hartree–Fock in quadruple zeta, MP2's correlation extrapolated from triple and quadruple zeta (both by PySCF), and Psi4's DLPNO-CCSD(T) less its local MP2 in triple zeta, with its normal cut-offs, but for a tight one on pairs and looser ones on triples. The bases are jun-cc-pV(n+d)Z for H, B to F and Al to Cl, cc-pwCVnZ for the d block, and aug-cc-pwCVnZ less its highest diffuse shell for the heavier p block, with core potentials from Cu on. The d block's outer cores and the heavier p block's d shells are correlated, and other cores are frozen. On 14 small reactions of ours, the local approximation was 0.014 eV (0.6% of their mean size) from canonical CCSD(T) on average, and at most 0.04 eV (3%), and bound every complex a little too weakly.", "charges_and_bond_orders": "Charges, Wiberg's bond orders (both in intrinsic atomic orbitals) and frontier levels are ωB97M-V's in SMD. Atoms are numbered by their lines in that point's own structure, and angles are in degrees.", "free_energies": "A free energy adds to each method's energy the zero-point and thermal terms of a rigid rotor and harmonic oscillator, with Grimme's free-rotor entropy for soft modes, at 1 mol/L. Each state is the lowest arrangement that was found for it, with no symmetry number or entropy of conformers, so values are for one bond. Changes of conformer and of hydrogen bonds, the moves of protons away from an intermediate's centre or within the reactants' and products' complexes, and a metal's uptake of water are all taken to be fast.", "barriers_and_rates": "The barrier is the largest rise in free energy along the path, from the separate reactants, their complex, or any intermediate that is reached before that rise's top. B3LYP-D4, with estimated thermal terms, judges which minima off the path are so reached. But where such a minimum seemed deep enough to raise the barrier, and its way in lay within about 30 kJ/mol of that top, ωB97M-V at 25 °C settles it for all methods. Every method's barrier is along the path that is lowest by ωB97M-V, which needn't be its own lowest. Rates are Eyring's, with no tunnelling or recrossing. The continuum is that of pure water at 25 °C at every temperature, which is a rough stand-in for a hot or concentrated bath, and its own entropy is counted in the energy. Bringing molecules together costs a gas's entropy here, so a barrier from the separate reactants probably grows too fast with temperature, by roughly 15 kJ/mol in 100 K, and these rates give no reliable activation energy."}, "known_errors": "These calculations missed their check against measurements, in every method. On 31 measured rates of molecules in water, ωB97M-V's barriers are 13 kJ/mol (17%) off on average, which is over a hundredfold in rate. It orders 49 of 53 clearly different pairs of molecules' rates rightly, but its differences are about as far off as the measured ones are large. Against 19 etch rates of Si, Ge and their compounds, each taken as one site's barrier, it's 27 kJ/mol (30%) off, and orders only 16 of 21 clear pairs rightly, so it doesn't predict selectivities. Its 22 activation energies are 30 kJ/mol (51%) too low on average. No molecule tested an oxidation, fluoride's attack on Si, or any bond of Si or Ge but Si–O, and nothing tested HfO₂, ZrO₂, a low-k film or any III–V compound but AlN. For bonds of Ge, ωB97M-V rightly makes SiGe slower than Si in TMAH, but with a barrier 40 kJ/mol (46%) too high. That of Ge in H₂O₂ is 57 (83%) too high, which wrongly makes it slower than Si there, though it really etches far faster. In our own tests, three new searches in place of the one, with an earlier and less thorough way of following them up, moved 102 barriers by 4 kJ/mol (6%) on average, 13 of them by over 10, and by at most 26. Converging and vibrating the structures again in a triple-zeta basis on every atom moved 21 smaller cases' barriers by 1.2 kJ/mol (1.4%) on average, and by at most 4. The forces leave out the grid's response. Adding it, on a finer grid, moved 34 structures' free energies by 0.3 kJ/mol on average (0.4% of a typical barrier), and by at most 3.", "separate_reactants": {"about": "The zero of every level is the cluster alone at 1 mol/L, and the etchant together with its waters at 1 mol/L, each in the continuum. The etchant's waters are arranged as in a further search, for forms with fewer hydrogen bonds, whose softer vibrations lower the free energy. ", "cluster": {"centre": "Ge2", "centre's_charge": 1.02, "centre's_neighbours": [{"atoms": "Ge2–Si4", "group": "SiH₃, which leaves", "length_ang": 2.389, "bond_order": 0.96, "charge": 0.44}, {"atoms": "Ge2–O1", "group": "OH", "length_ang": 1.821, "bond_order": 0.75, "charge": -0.89, "hydrogen_bonds_accepted": 0, "angle_from_the_leaving_atom": 106}, {"atoms": "Ge2–O3", "group": "OH", "length_ang": 1.821, "bond_order": 0.75, "charge": -0.89, "hydrogen_bonds_accepted": 0, "angle_from_the_leaving_atom": 106}, {"atoms": "Ge2–H6", "group": "H", "length_ang": 1.54, "bond_order": 0.91, "charge": -0.11, "angle_from_the_leaving_atom": 122}], "highest_filled_eV": -10.414, "lowest_empty_eV": 0.973}, "etchant_with_its_waters": {"molecules": "HF₂⁻ + 3 H₂O", "highest_filled_eV": -11.33, "imaginary_modes_counted_as_real_per_cm": ["52i"]}}, "mechanism": "direct: no adduct of the new group was found to lie on the path", "lowest_path_found": [{"point": "the reactants' complex", "molecules": "GeSiH₆O₂ + HF₂⁻ + 3 H₂O", "free_energy_at_25_C_kJ_per_mol": {"ωB97M-V": 28.2, "PBE0-D3(BJ)": 21.8, "r²SCAN-D4": 16.2, "LC-ωPBE-D3(BJ)": 32.5, "ωB97M-V in C-PCM": 21.2}, "energy_without_thermal_terms_by_ωB97M-V_kJ_per_mol": -50.5, "centre": "Ge2", "centre's_charge": 1.0, "centre's_neighbours": [{"atoms": "Ge2–Si4", "group": "SiH₃, which leaves", "length_ang": 2.399, "bond_order": 0.94, "charge": 0.41}, {"atoms": "Ge2–O1", "group": "OH", "length_ang": 1.819, "bond_order": 0.75, "charge": -0.87, "hydrogen_bonds_accepted": 1, "angle_from_the_leaving_atom": 110}, {"atoms": "Ge2–O3", "group": "OH", "length_ang": 1.819, "bond_order": 0.74, "charge": -0.87, "hydrogen_bonds_accepted": 1, "angle_from_the_leaving_atom": 110}, {"atoms": "Ge2–H11", "group": "H", "length_ang": 1.534, "bond_order": 0.93, "charge": -0.09, "angle_from_the_leaving_atom": 120}]}, {"point": "saddle 1", "what": "Between the two ends of its descents, Ge2–F5 forms, Ge2–Si4 breaks, H16 moves from O9 to F6 and H22 moves from F5 to O9.", "unstable_mode_per_cm": "84i", "that_mode_mostly_changes": ["Ge2–Si4"], "free_energy_at_25_C_kJ_per_mol": {"ωB97M-V": 151.3, "PBE0-D3(BJ)": 148.1, "r²SCAN-D4": 140.5, "LC-ωPBE-D3(BJ)": 172.4, "ωB97M-V in C-PCM": 143.1}, "energy_without_thermal_terms_by_ωB97M-V_kJ_per_mol": 79.0, "centre": "Ge2", "centre's_charge": 1.49, "centre's_neighbours": [{"atoms": "Ge2–Si4", "group": "SiH₃, which leaves", "length_ang": 3.481, "bond_order": 0.12, "charge": -0.28}, {"atoms": "Ge2–O1", "group": "OH", "length_ang": 1.77, "bond_order": 0.82, "charge": -0.88, "hydrogen_bonds_accepted": 0, "angle_from_the_leaving_atom": 87}, {"atoms": "Ge2–O3", "group": "OH", "length_ang": 1.792, "bond_order": 0.75, "charge": -0.85, "hydrogen_bonds_accepted": 1, "angle_from_the_leaving_atom": 70}, {"atoms": "Ge2–F5", "group": "F", "length_ang": 1.812, "bond_order": 0.56, "charge": -0.58, "hydrogen_bonds_accepted": 1, "angle_from_the_leaving_atom": 166}, {"atoms": "Ge2–H11", "group": "H", "length_ang": 1.517, "bond_order": 0.89, "charge": -0.07, "angle_from_the_leaving_atom": 80}], "other_changing_bonds": [{"atoms": "F6–H16", "length_ang": 1.024, "bond_order": 0.54}, {"atoms": "O9–H16", "length_ang": 1.396, "bond_order": 0.28}]}, {"point": "intermediate 1", "what": "an intermediate with the bond broken and a new group on the centre", "molecules": "GeH₃O₂F + SiH₃⁻ + HF + 3 H₂O", "free_energy_at_25_C_kJ_per_mol": {"ωB97M-V": 141.3, "PBE0-D3(BJ)": 134.5, "r²SCAN-D4": 125.9, "LC-ωPBE-D3(BJ)": 158.6, "ωB97M-V in C-PCM": 135.9}, "energy_without_thermal_terms_by_ωB97M-V_kJ_per_mol": 72.1, "centre": "Ge2", "centre's_charge": 1.54, "centre's_neighbours": [{"atoms": "Ge2–Si4", "group": "SiH₃, which leaves", "length_ang": 4.249, "bond_order": 0, "charge": -0.25}, {"atoms": "Ge2–O1", "group": "OH", "length_ang": 1.774, "bond_order": 0.81, "charge": -0.86, "hydrogen_bonds_accepted": 1, "angle_from_the_leaving_atom": 44}, {"atoms": "Ge2–O3", "group": "OH", "length_ang": 1.778, "bond_order": 0.79, "charge": -0.86, "hydrogen_bonds_accepted": 1, "angle_from_the_leaving_atom": 94}, {"atoms": "Ge2–F5", "group": "F", "length_ang": 1.784, "bond_order": 0.6, "charge": -0.59, "hydrogen_bonds_accepted": 0, "angle_from_the_leaving_atom": 72}, {"atoms": "Ge2–H11", "group": "H", "length_ang": 1.518, "bond_order": 0.91, "charge": -0.08, "angle_from_the_leaving_atom": 153}]}, {"point": "saddle 2", "what": "Between the two ends of its descents, H10 moves from O1 to Si4, H16 moves from F6 to O8 and H19 moves from O8 to O1.", "unstable_mode_per_cm": "985i", "that_mode_mostly_changes": ["O1–H10", "Si4–H10"], "free_energy_at_25_C_kJ_per_mol": {"ωB97M-V": 143.3, "PBE0-D3(BJ)": 132.5, "r²SCAN-D4": 118.3, "LC-ωPBE-D3(BJ)": 156.4, "ωB97M-V in C-PCM": 136.6}, "energy_without_thermal_terms_by_ωB97M-V_kJ_per_mol": 83.3, "centre": "Ge2", "centre's_charge": 1.52, "centre's_neighbours": [{"atoms": "Ge2–Si4", "group": "SiH₃, which leaves", "length_ang": 4.143, "bond_order": 0, "charge": -0.06}, {"atoms": "Ge2–O1", "group": "OH", "length_ang": 1.756, "bond_order": 0.87, "charge": -0.91, "hydrogen_bonds_accepted": 1, "angle_from_the_leaving_atom": 42}, {"atoms": "Ge2–O3", "group": "OH", "length_ang": 1.788, "bond_order": 0.77, "charge": -0.87, "hydrogen_bonds_accepted": 1, "angle_from_the_leaving_atom": 98}, {"atoms": "Ge2–F5", "group": "F", "length_ang": 1.792, "bond_order": 0.59, "charge": -0.6, "hydrogen_bonds_accepted": 0, "angle_from_the_leaving_atom": 72}, {"atoms": "Ge2–H11", "group": "H", "length_ang": 1.522, "bond_order": 0.9, "charge": -0.09, "angle_from_the_leaving_atom": 152}], "other_changing_bonds": [{"atoms": "O1–H10", "length_ang": 1.179, "bond_order": 0.45}, {"atoms": "O1–H19", "length_ang": 1.697, "bond_order": 0.12}, {"atoms": "Si4–H10", "length_ang": 1.901, "bond_order": 0.48}, {"atoms": "F6–H16", "length_ang": 1.068, "bond_order": 0.48}, {"atoms": "O8–H16", "length_ang": 1.306, "bond_order": 0.34}]}, {"point": "the products' complex", "molecules": "GeH₃O₂F₂⁻ + SiH₄ + 3 H₂O", "free_energy_at_25_C_kJ_per_mol": {"ωB97M-V": -23.7, "PBE0-D3(BJ)": -1.3, "r²SCAN-D4": -25.1, "LC-ωPBE-D3(BJ)": -6.3, "ωB97M-V in C-PCM": -29.9}, "energy_without_thermal_terms_by_ωB97M-V_kJ_per_mol": -97.4, "centre": "Ge2", "centre's_charge": 1.53, "centre's_neighbours": [{"atoms": "Ge2–Si4", "group": "SiH₄, which leaves", "length_ang": 4.359, "bond_order": 0, "charge": 0.58}, {"atoms": "Ge2–O1", "group": "OH", "length_ang": 1.816, "bond_order": 0.7, "charge": -0.85, "hydrogen_bonds_accepted": 1}, {"atoms": "Ge2–O3", "group": "OH", "length_ang": 1.815, "bond_order": 0.7, "charge": -0.85, "hydrogen_bonds_accepted": 1}, {"atoms": "Ge2–F5", "group": "F", "length_ang": 1.901, "bond_order": 0.43, "charge": -0.64, "hydrogen_bonds_accepted": 1}, {"atoms": "Ge2–F6", "group": "F", "length_ang": 1.894, "bond_order": 0.45, "charge": -0.66, "hydrogen_bonds_accepted": 0}, {"atoms": "Ge2–H11", "group": "H", "length_ang": 1.526, "bond_order": 0.86, "charge": -0.13}]}], "barrier": {"at_25_C_kJ_per_mol": {"ωB97M-V": 151.3, "PBE0-D3(BJ)": 148.1, "r²SCAN-D4": 140.5, "LC-ωPBE-D3(BJ)": 172.4, "ωB97M-V in C-PCM": 143.1}, "range_over_the_methods_kJ_per_mol": 31.9, "that_range_as_percent_of_ωB97M-V's_barrier": 21, "by_ωB97M-V_it_runs": "from the separate reactants to saddle 1", "its_parts_by_ωB97M-V_kJ_per_mol": {"energy_in_a_vacuum": 2.8, "the_continuum": 76.2, "zero_point_energy": 10.6, "thermal_enthalpy": -7.2, "minus_T_times_entropy": 68.9}, "the_same_rise_by_the_structures'_B3LYP-D4_kJ_per_mol": 167.9}, "rates": [{"celsius": 25, "barrier_by_ωB97M-V_kJ_per_mol": 151.3, "log10_of_the_rate_per_second_with_1_mol_per_L_of_etchant": {"ωB97M-V": -13.7, "PBE0-D3(BJ)": -13.2, "r²SCAN-D4": -11.8, "LC-ωPBE-D3(BJ)": -17.4, "ωB97M-V in C-PCM": -12.3}, "log10_of_the_dilute_rate_constant_from_the_separate_reactants_by_ωB97M-V_L_per_mol_s": -13.7}, {"celsius": 80, "barrier_by_ωB97M-V_kJ_per_mol": 163.3, "log10_of_the_rate_per_second_with_1_mol_per_L_of_etchant": {"ωB97M-V": -11.3, "PBE0-D3(BJ)": -10.8, "r²SCAN-D4": -9.7, "LC-ωPBE-D3(BJ)": -14.4, "ωB97M-V in C-PCM": -10.1}}], "another_path": {"mechanism": "associative: the centre takes a new group, and the bond breaks afterwards", "points": ["the reactants' complex", {"point": "saddle 3", "what": "Between the two ends of its descents, Ge2–F6 forms and H16 moves from O9 to F5.", "unstable_mode_per_cm": "55i", "that_mode_mostly_changes": ["Ge2–F6"], "free_energy_at_25_C_kJ_per_mol": {"ωB97M-V": 58.3, "PBE0-D3(BJ)": 54.0, "r²SCAN-D4": 42.6, "LC-ωPBE-D3(BJ)": 61.4, "ωB97M-V in C-PCM": 51.3}, "energy_without_thermal_terms_by_ωB97M-V_kJ_per_mol": -14.5, "centre": "Ge2", "centre's_charge": 1.02, "centre's_neighbours": [{"atoms": "Ge2–Si4", "group": "SiH₃, which leaves", "length_ang": 2.385, "bond_order": 0.95, "charge": 0.43}, {"atoms": "Ge2–O1", "group": "OH", "length_ang": 1.826, "bond_order": 0.74, "charge": -0.9, "hydrogen_bonds_accepted": 0, "angle_from_the_leaving_atom": 106}, {"atoms": "Ge2–O3", "group": "OH", "length_ang": 1.83, "bond_order": 0.69, "charge": -0.87, "hydrogen_bonds_accepted": 1, "angle_from_the_leaving_atom": 114}, {"atoms": "Ge2–F6", "group": "F", "length_ang": 2.766, "bond_order": 0.07, "charge": -0.72, "hydrogen_bonds_accepted": 2, "angle_from_the_leaving_atom": 73}, {"atoms": "Ge2–H11", "group": "H", "length_ang": 1.542, "bond_order": 0.9, "charge": -0.12, "angle_from_the_leaving_atom": 119}], "other_changing_bonds": [{"atoms": "F5–H16", "length_ang": 1.192, "bond_order": 0.36}, {"atoms": "O9–H16", "length_ang": 1.163, "bond_order": 0.47}], "other_imaginary_modes_counted_as_real_per_cm": ["40i"]}, {"point": "intermediate 2", "what": "an adduct", "molecules": "GeSiH₆O₂F⁻ + HF + 3 H₂O", "free_energy_at_25_C_kJ_per_mol": {"ωB97M-V": 41.9, "PBE0-D3(BJ)": 43.2, "r²SCAN-D4": 34.7, "LC-ωPBE-D3(BJ)": 47.0, "ωB97M-V in C-PCM": 36.5}, "energy_without_thermal_terms_by_ωB97M-V_kJ_per_mol": -26.0, "centre": "Ge2", "centre's_charge": 1.03, "centre's_neighbours": [{"atoms": "Ge2–Si4", "group": "SiH₃, which leaves", "length_ang": 2.391, "bond_order": 0.94, "charge": 0.4}, {"atoms": "Ge2–O1", "group": "OH", "length_ang": 1.84, "bond_order": 0.69, "charge": -0.84, "hydrogen_bonds_accepted": 1, "angle_from_the_leaving_atom": 116}, {"atoms": "Ge2–O3", "group": "OH", "length_ang": 1.991, "bond_order": 0.49, "charge": -0.82, "hydrogen_bonds_accepted": 1, "angle_from_the_leaving_atom": 94}, {"atoms": "Ge2–F5", "group": "F", "length_ang": 2.027, "bond_order": 0.33, "charge": -0.63, "hydrogen_bonds_accepted": 2, "angle_from_the_leaving_atom": 91}, {"atoms": "Ge2–H11", "group": "H", "length_ang": 1.534, "bond_order": 0.9, "charge": -0.11, "angle_from_the_leaving_atom": 128}]}, {"point": "saddle 4", "what": "Between the two ends of its descents, Ge2–Si4 breaks.", "unstable_mode_per_cm": "90i", "that_mode_mostly_changes": ["Ge2–Si4"], "free_energy_at_25_C_kJ_per_mol": {"ωB97M-V": 152.7, "PBE0-D3(BJ)": 147.3, "r²SCAN-D4": 140.1, "LC-ωPBE-D3(BJ)": 170.8, "ωB97M-V in C-PCM": 142.5}, "energy_without_thermal_terms_by_ωB97M-V_kJ_per_mol": 79.3, "centre": "Ge2", "centre's_charge": 1.5, "centre's_neighbours": [{"atoms": "Ge2–Si4", "group": "SiH₃, which leaves", "length_ang": 3.493, "bond_order": 0.13, "charge": -0.28}, {"atoms": "Ge2–O1", "group": "OH", "length_ang": 1.782, "bond_order": 0.78, "charge": -0.86, "hydrogen_bonds_accepted": 1, "angle_from_the_leaving_atom": 85}, {"atoms": "Ge2–O3", "group": "OH", "length_ang": 1.798, "bond_order": 0.74, "charge": -0.85, "hydrogen_bonds_accepted": 1, "angle_from_the_leaving_atom": 70}, {"atoms": "Ge2–F5", "group": "F", "length_ang": 1.79, "bond_order": 0.6, "charge": -0.6, "hydrogen_bonds_accepted": 0, "angle_from_the_leaving_atom": 167}, {"atoms": "Ge2–H11", "group": "H", "length_ang": 1.518, "bond_order": 0.89, "charge": -0.08, "angle_from_the_leaving_atom": 80}]}, "intermediate 1", "saddle 2", "the products' complex"], "barrier_at_25_C_kJ_per_mol": {"ωB97M-V": 152.7, "PBE0-D3(BJ)": 147.3, "r²SCAN-D4": 140.1, "LC-ωPBE-D3(BJ)": 170.8, "ωB97M-V in C-PCM": 142.5}}, "net_reaction": {"about": "That bond's reaction with the neutral reagent, between separate molecules in the continuum with no explicit water, each at 1 mol/L but for water, which is pure. Against eight measured equilibria, ωB97M-V's net reactions are 28 kJ/mol (109%) too favourable for the four in which HF replaces a borate's OH, and 6 (47%) off on average for the rest. Against the NBS tables (Wagman et al., J. Phys. Chem. Ref. Data 11, Suppl. 2, 1982), ωB97M-V in SMD hydrates a lone HF 14 kJ/mol (43%) too weakly, and a water 4 kJ/mol (16%) too strongly, which by itself makes the side with HF too high.", "smiles": "F + [OH][GeH]([OH])[SiH3] >> [OH][GeH]([OH])[F] + [SiH4]", "free_energy_at_25_C_kJ_per_mol": {"ωB97M-V": -70.3, "PBE0-D3(BJ)": -55.2, "r²SCAN-D4": -70.3, "LC-ωPBE-D3(BJ)": -62.8, "CCSD(T)": -62.6, "ωB97M-V in C-PCM": -67.5}, "energy_without_thermal_terms_by_ωB97M-V_kJ_per_mol": -62.1}, "other_saddles_or_held_points": {"about": "These are the structures' own B3LYP-D4 energies, with no thermal terms, above the reactants' complex. None is on the paths above.", "list": [{"between": ["the reactants' complex", "an adduct"], "is_a_saddle": true, "energy_kJ_per_mol": 54.4, "changing_bonds_ang": ["Ge–O 2.56"]}, {"between": ["the products' complex", "intermediate 2"], "is_a_saddle": true, "energy_kJ_per_mol": 156.4, "changing_bonds_ang": ["Ge–Si 3.06", "Si–H 2.28", "F–H 1.27", "O–H 1.11"]}, {"between": ["the reactants' complex", "the products' complex"], "is_a_saddle": true, "energy_kJ_per_mol": 166.8, "changing_bonds_ang": ["Ge–Si 3.37", "F–H 1.09", "O–H 1.26"]}]}, "starts_in_the_search": 8220, "series": ["Ge–SiH₃, with H or OH on the centre, in which what changes is the number of OH groups on the centre", "GeH(OH)₂–SiH₃ with each etchant"], "structures_ang": {"the separate cluster": ["O 0.679 1.794 0.522", "Ge 0.283 0.341 -0.503", "O 1.785 -0.688 -0.559", "Si -1.330 -0.910 0.736", "H 1.128 2.487 0.011", "H -0.002 0.835 -1.933", "H 2.411 -0.379 -1.233", "H -2.564 -0.099 0.873", "H -1.626 -2.170 0.012", "H -0.765 -1.211 2.075"], "the reactants' complex": ["O 0.165 1.518 -0.912", "Ge 0.210 -0.127 -1.686", "O 0.689 -1.309 -0.389", "Si -1.961 -0.697 -2.533", "F 0.657 -0.804 3.336", "F -0.962 -1.127 1.715", "O 2.502 2.054 0.514", "O 2.689 -0.616 1.411", "O -1.822 1.279 0.974", "H -0.572 1.550 -0.251", "H 1.415 -0.082 -2.633", "H 0.023 -1.325 0.342", "H -1.887 -2.008 -3.225", "H -2.409 0.349 -3.485", "H -2.909 -0.783 -1.395", "H -1.571 0.367 1.268", "H 1.677 1.931 -0.008", "H 2.655 1.162 0.896", "H 2.115 -0.657 2.202", "H 2.080 -0.898 0.687", "H -2.692 1.178 0.559", "H -0.094 -0.955 2.613"], "saddle 1": ["O 0.285 -1.841 0.341", "Ge -0.122 -0.663 1.597", "O -0.927 0.824 1.006", "Si -3.470 -1.299 0.889", "F 1.480 0.092 1.981", "F 2.489 2.887 -0.766", "O 1.170 -0.525 -1.879", "O -0.074 1.834 -1.438", "O 3.044 0.591 -0.243", "H 0.566 -1.417 -0.511", "H -0.545 -1.321 2.897", "H -1.865 0.498 0.873", "H -3.960 -1.786 -0.471", "H -4.834 -0.978 1.493", "H -3.290 -2.669 1.535", "H 2.752 1.925 -0.533", "H 0.655 0.325 -1.893", "H 1.201 -0.858 -2.789", "H -0.393 1.535 -0.554", "H 0.721 2.366 -1.242", "H 2.511 0.082 -0.905", "H 2.606 0.397 0.612"], "intermediate 1": ["O -1.169 0.687 1.210", "Ge -0.916 2.043 0.095", "O 0.445 1.743 -1.010", "Si -2.474 -1.898 -0.223", "F -2.363 2.094 -0.948", "F 1.754 -2.035 0.361", "O 2.690 1.756 0.657", "O 1.339 -0.252 1.890", "O 0.600 -0.817 -1.819", "H -1.613 -0.144 0.772", "H -0.772 3.390 0.779", "H 0.486 0.794 -1.327", "H -2.254 -3.337 0.228", "H -3.946 -2.023 -0.600", "H -1.914 -2.068 -1.641", "H 1.566 -1.264 1.053", "H 3.487 1.440 0.205", "H 2.004 1.826 -0.046", "H 0.407 0.048 1.733", "H 1.897 0.491 1.534", "H 1.053 -1.297 -1.092", "H -0.306 -1.179 -1.809"], "saddle 2": ["O -1.156 0.642 1.157", "Ge -0.920 2.010 0.082", "O 0.494 1.782 -0.990", "Si -2.422 -1.844 -0.147", "F -2.319 2.013 -1.037", "F 1.710 -2.050 0.289", "O 2.678 1.742 0.742", "O 1.269 -0.310 1.843", "O 0.651 -0.777 -1.883", "H -1.663 -0.308 0.675", "H -0.855 3.391 0.718", "H 0.549 0.848 -1.338", "H -2.147 -3.233 0.390", "H -3.919 -1.925 -0.363", "H -1.954 -2.031 -1.583", "H 1.507 -1.282 1.004", "H 3.485 1.450 0.293", "H 2.004 1.837 0.028", "H 0.342 0.018 1.651", "H 1.855 0.434 1.539", "H 1.069 -1.283 -1.151", "H -0.258 -1.125 -1.918"], "the products' complex": ["O 0.801 1.330 -0.854", "Ge 0.709 1.528 0.948", "O -0.104 0.187 1.861", "Si 2.268 -2.445 0.065", "F -1.014 2.293 0.700", "F 2.375 0.647 1.130", "O -1.325 0.029 -2.080", "O -3.081 1.916 -0.958", "O -1.662 -1.526 0.252", "H 1.629 0.875 -1.078", "H 1.210 2.791 1.643", "H 0.573 -0.431 2.182", "H 2.174 -3.853 -0.402", "H 3.700 -2.086 0.205", "H 1.618 -1.565 -0.932", "H -0.528 0.468 -1.700", "H -2.050 0.645 -1.835", "H 1.587 -2.334 1.377", "H -3.792 1.487 -0.458", "H -2.364 2.068 -0.299", "H -1.148 -0.942 0.851", "H -1.577 -1.082 -0.620"], "saddle 3": ["O -0.374 0.590 3.543", "Ge 0.505 1.021 2.001", "O 0.687 -0.630 1.236", "Si -0.935 2.491 0.796", "F -1.795 -0.297 -2.178", "F 1.486 1.155 -0.582", "O -1.253 -2.031 -0.159", "O 0.892 -2.705 -1.795", "O 0.534 -0.084 -2.439", "H 0.197 0.106 4.160", "H 1.916 1.501 2.400", "H 1.149 -0.420 0.398", "H -2.004 2.987 1.704", "H -0.153 3.652 0.307", "H -1.560 1.771 -0.335", "H -0.621 -0.147 -2.321", "H -0.672 -1.498 0.432", "H -1.565 -1.392 -0.841", "H 1.660 -2.917 -1.243", "H 0.136 -2.615 -1.162", "H 0.941 0.481 -1.643", "H 0.829 -1.019 -2.281"], "intermediate 2": ["O 1.056 -1.141 -0.978", "Ge 1.004 0.217 0.262", "O 2.000 -0.861 1.609", "Si -0.978 0.356 1.593", "F 0.134 1.308 -1.207", "F 4.313 -1.291 1.252", "O -2.081 0.288 -2.399", "O -0.802 3.669 -0.339", "O -1.388 -2.279 -1.441", "H 1.648 -1.841 -0.660", "H 2.180 1.199 0.202", "H 1.553 -1.679 1.877", "H -2.159 0.757 0.795", "H -0.756 1.346 2.679", "H -1.224 -0.976 2.206", "H 3.287 -1.112 1.406", "H -1.296 0.719 -1.995", "H -1.986 -0.644 -2.109", "H -0.472 2.807 -0.683", "H -1.760 3.547 -0.258", "H -1.782 -2.474 -0.578", "H -0.490 -1.915 -1.236"], "saddle 4": ["O 0.475 -1.419 -0.129", "Ge 0.760 -0.836 1.530", "O 0.328 0.894 1.757", "Si -2.711 -0.466 1.655", "F 2.540 -0.650 1.578", "F 2.460 1.783 -1.725", "O -1.250 0.159 -1.622", "O 2.535 -0.931 -1.781", "O 0.349 2.133 -0.686", "H 1.260 -1.259 -0.730", "H 0.415 -1.839 2.617", "H -0.663 0.838 1.867", "H -3.405 -0.163 0.324", "H -3.858 -0.048 2.568", "H -2.982 -1.966 1.668", "H 1.520 1.948 -1.260", "H -2.087 0.189 -1.127", "H -0.701 -0.489 -1.118", "H 2.566 0.051 -1.831", "H 2.332 -1.223 -2.683", "H 0.411 1.790 0.242", "H -0.294 1.504 -1.114"]}, "run_times": ["search by a learned potential (OrbMol-v2) plus a model of solvation, 2 runs (12 to 22 atoms): 333 to 1,035 s each on 16 vCPUs (AMD EPYC, Intel Xeon).", "convergence of saddles, with the descents to their ends, by B3LYP-D4 in C-PCM water, in PySCF, 9 runs (22 atoms): 78 to 881 s each on 8 vCPUs (AMD EPYC, Intel Xeon).", "relaxation of the lowest candidates by B3LYP-D4 in C-PCM water, in PySCF, 5 runs (22 atoms): 32 to 376 s each on 8 vCPUs (AMD EPYC).", "vibrations by B3LYP-D4 in C-PCM water, in PySCF, 8 runs (22 atoms): 421 to 558 s each on 16 vCPUs (AMD EPYC, Intel Xeon).", "search by a learned potential (OrbMol-v2) plus a model of solvation, 4 runs (2 to 10 atoms): 11 to 291 s each on 4 vCPUs (AMD EPYC).", "relaxation of the lowest candidates by B3LYP-D4 in C-PCM water, in PySCF, 5 runs (2 to 12 atoms): 12 to 105 s each on 4 vCPUs (AMD EPYC).", "vibrations by B3LYP-D4 in C-PCM water, in PySCF, 5 runs (2 to 12 atoms): 7 to 189 s each on 4 vCPUs (AMD EPYC, Intel Xeon).", "def2-TZVPD single points in PySCF, in four functionals in SMD water, and in ωB97M-V also in C-PCM and a vacuum, 13 runs (2 to 22 atoms): 11 to 662 s each on 4 vCPUs (AMD EPYC, Intel Xeon)."]}